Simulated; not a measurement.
{"series": "Splitting the dimer of InH2Z, in the gas", "what_changes": "the ligand Z", "about": "These values are gathered from the members' own records, and the series may have further members that aren't given here. A pair of members is compared in the methods that have both. The methods disagree on it if two put it in opposite orders, each by more than any stated margin, and it's otherwise too close to tell if one is within that margin. Signs are counted likewise. A percentage is null where the mean size is within the margin. Agreement between methods doesn't show that they're right.", "quantities": [{"quantity": "the reaction's enthalpy at 298 K, in kJ/mol", "methods_and_checks": ["Single points, in Gaussian bases, on PBE0-D3(BJ) structures, with shared vibrational and spin–orbit terms. CCSD(T) is in a triple-zeta basis, with MP2's correction to quadruple zeta. A member may never have been made. The check that follows covers only the members that are marked as within it. On 20 measured enthalpies of splitting dimers (halides of Li, Na, K, Al, Ga, In, Sn and Fe, and Al2Me6), ωB97M-V is off by a mean of 5 kJ/mol (3.1%), and passes the marks that were set beforehand."], "members": [{"member": "InH3 (Z = H)", "note": "The dimer is bridged by 2 H.", "ωB97M-V": 91.5, "PBE0-D3(BJ)": 99.5, "r²SCAN-D4": 104.8, "ωB97M(2)": 97.9, "CCSD(T)": 97.3}, {"member": "InH2Me (Z = Me)", "note": "The dimer is bridged by 2 H.", "ωB97M-V": 92.1, "PBE0-D3(BJ)": 100.0, "r²SCAN-D4": 104.5, "ωB97M(2)": 98.7, "CCSD(T)": 99.0}, {"member": "InH2Et (Z = Et)", "note": "The dimer is bridged by 2 H.", "ωB97M-V": 99.1, "PBE0-D3(BJ)": 106.9, "r²SCAN-D4": 110.8, "ωB97M(2)": 105.0, "CCSD(T)": 106.0}, {"member": "InH2(vinyl) (Z = vinyl, vinyl)", "note": "The dimer is bridged by 2 H.", "ωB97M-V": 81.7, "PBE0-D3(BJ)": 90.2, "r²SCAN-D4": 93.3, "ωB97M(2)": 87.2, "CCSD(T)": 88.7}, {"member": "InH2F (Z = F)", "note": "The dimer is bridged by 2 F.", "ωB97M-V": 193.6, "PBE0-D3(BJ)": 182.9, "r²SCAN-D4": 197.4, "ωB97M(2)": 194.3, "CCSD(T)": 195.8}, {"member": "InH2Cl (Z = Cl)", "note": "The dimer is bridged by 2 Cl.", "ωB97M-V": 131.2, "PBE0-D3(BJ)": 128.6, "r²SCAN-D4": 135.3, "ωB97M(2)": 133.5, "CCSD(T)": 132.0}, {"member": "InH2Br (Z = Br)", "note": "The dimer is bridged by 2 Br.", "ωB97M-V": 120.1, "PBE0-D3(BJ)": 119.9, "r²SCAN-D4": 124.0, "ωB97M(2)": 122.7, "CCSD(T)": 122.4}, {"member": "InH2I (Z = I)", "note": "The dimer is bridged by 2 I.", "ωB97M-V": 109.2, "PBE0-D3(BJ)": 111.8, "r²SCAN-D4": 111.7, "ωB97M(2)": 111.1, "CCSD(T)": 110.2}, {"member": "InH2(NH2) (Z = NH2, amido)", "note": "The dimer is bridged by 2 NH2.", "ωB97M-V": 206.1, "PBE0-D3(BJ)": 204.8, "r²SCAN-D4": 209.4, "ωB97M(2)": 211.1, "CCSD(T)": 210.6}, {"member": "InH2(NMe2) (Z = NMe2, dimethylamido)", "note": "The dimer is bridged by 2 NMe2.", "ωB97M-V": 202.1, "PBE0-D3(BJ)": 191.9, "r²SCAN-D4": 194.7, "ωB97M(2)": 205.5, "CCSD(T)": 206.9}, {"member": "InH2(NEtMe) (Z = NEtMe, ethylmethylamido)", "note": "The dimer is bridged by 2 NEtMe.", "ωB97M-V": 202.8, "PBE0-D3(BJ)": 192.5, "r²SCAN-D4": 194.5, "ωB97M(2)": 206.0, "CCSD(T)": 207.8}, {"member": "InH2(NEt2) (Z = NEt2, diethylamido)", "note": "The dimer is bridged by 2 NEt2.", "ωB97M-V": 208.1, "PBE0-D3(BJ)": 196.7, "r²SCAN-D4": 199.0, "ωB97M(2)": 210.0, "CCSD(T)": 211.1}, {"member": "InH2(OH) (Z = OH, hydroxo)", "note": "The dimer is bridged by 2 OH.", "ωB97M-V": 202.4, "PBE0-D3(BJ)": 193.6, "r²SCAN-D4": 203.1, "ωB97M(2)": 203.5, "CCSD(T)": 203.5}, {"member": "InH2(OMe) (Z = OMe, methoxo)", "note": "The dimer is bridged by 2 OMe.", "ωB97M-V": 207.8, "PBE0-D3(BJ)": 196.6, "r²SCAN-D4": 204.7, "ωB97M(2)": 209.9, "CCSD(T)": 211.2}, {"member": "InH2(OEt) (Z = OEt, ethoxo)", "note": "The dimer is bridged by 2 OEt.", "ωB97M-V": 212.6, "PBE0-D3(BJ)": 201.1, "r²SCAN-D4": 209.2, "ωB97M(2)": 214.0, "CCSD(T)": 215.4}, {"member": "InH2(OiPr) (Z = OiPr, isopropoxo)", "note": "The dimer is bridged by 2 OiPr.", "ωB97M-V": 217.1, "PBE0-D3(BJ)": 205.0, "r²SCAN-D4": 212.7, "ωB97M(2)": 216.7, "CCSD(T)": 218.5}, {"member": "InH2(SH) (Z = SH, sulfanyl)", "note": "The dimer is bridged by 2 SH.", "ωB97M-V": 137.5, "PBE0-D3(BJ)": 140.9, "r²SCAN-D4": 142.0, "ωB97M(2)": 141.0, "CCSD(T)": 138.1}, {"member": "InH2(SMe) (Z = SMe, methanethiolato)", "note": "The dimer is bridged by 2 SMe.", "ωB97M-V": 159.3, "PBE0-D3(BJ)": 162.0, "r²SCAN-D4": 161.7, "ωB97M(2)": 163.6, "CCSD(T)": 160.7}], "agreement": {"margin": 4.0, "all methods": {"on_each_member's_sign": {"agree": 18, "disagree": 0}, "on_each_pair's_order": {"agree": 131, "disagree": 2, "too_close_to_tell": 20}}, "PBE0-D3(BJ) against ωB97M-V": {"on_each_member's_sign": {"agree": 18, "disagree": 0}, "on_each_pair's_order": {"agree": 138, "disagree": 0, "too_close_to_tell": 15}, "mean_difference": -2.74, "mean_absolute_difference_as_percent_of_the_mean_size": 4.6, "mean_absolute_difference_in_changes_between_members_as_percent_of_their_mean_size": 15.9}, "r²SCAN-D4 against ωB97M-V": {"on_each_member's_sign": {"agree": 18, "disagree": 0}, "on_each_pair's_order": {"agree": 134, "disagree": 1, "too_close_to_tell": 18}, "mean_difference": 2.14, "mean_absolute_difference_as_percent_of_the_mean_size": 3.8, "mean_absolute_difference_in_changes_between_members_as_percent_of_their_mean_size": 14.2}, "ωB97M(2) against ωB97M-V": {"on_each_member's_sign": {"agree": 18, "disagree": 0}, "on_each_pair's_order": {"agree": 138, "disagree": 0, "too_close_to_tell": 15}, "mean_difference": 3.19, "mean_absolute_difference_as_percent_of_the_mean_size": 2.0, "mean_absolute_difference_in_changes_between_members_as_percent_of_their_mean_size": 4.2}, "CCSD(T) against ωB97M-V": {"on_each_member's_sign": {"agree": 18, "disagree": 0}, "on_each_pair's_order": {"agree": 140, "disagree": 0, "too_close_to_tell": 13}, "mean_difference": 3.38, "mean_absolute_difference_as_percent_of_the_mean_size": 2.1, "mean_absolute_difference_in_changes_between_members_as_percent_of_their_mean_size": 4.5}}}]}